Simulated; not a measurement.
{"step": "Ir(PF3)2* → Ir(PF3)* + PF3*", "face": "IrSi(011)", "about": "Part of a network of reactions for the thermal atomic layer deposition of IrSi on itself. The slab was cut from the crystal at rev-vdW-DF2's lattice (a = 5.556, b = 3.295, c = 6.265 Å), and is 7.4 Å thick, with its lowest 50% of atoms held and Si outermost. In rev-vdW-DF2 it had the lowest surface energy, by only 1 to 3%, of 38 endings of 9 low-index faces that aren't polar, each in its smallest cell, at chemical potentials midway between those of the film's equilibria with its two neighbouring solids. In rev-vdW-DF2's tests of this slab with Cl, CO and an adatom, a finer k-mesh than the energies' moved an energy of adsorption by up to 0.03 eV (1.6%), and more held layers by 0.07 eV (4.1%), where the percentages are of those energies' mean size.", "method": "Plane-wave PAW DFT in our DFT code. rev-vdW-DF2 made the structures and vibrations, from starts that learned potentials proposed, and r²SCAN+rVV10, optB88-vdW and RPBE are single points on those structures. optB88-vdW is close kin to rev-vdW-DF2, so their agreement shows little, and RPBE has no dispersion, so it binds large fragments too weakly. A star marks what is adsorbed. Each fragment is alone in its cell on a clean face, where a film that grows is crowded and rough. Energies are electronic, with no zero-point energy unless they say so. The slab is Ir48Si48, with its lowest 48 atoms held, in a cell of 1.57 nm² by 25 Å, with a dipole correction. Its k-mesh is 2×2 shifted for structures and 2×2 shifted for energies, which are extrapolated from a Gaussian smearing of 0.2 eV. Each energy had a search for lower electronic states. rev-vdW-DF2's also tested for a magnet, and the other methods have spin only where it found one. Wavenumbers are with the slab held still, so by the reduced mass the stretch of a bond to one of its atoms is too low, by up to about half where that atom is much the lighter. Reactants and products are each at their lowest found, and apart, from runs that aren't among those timed here. Atoms count as bonded within 1.22 times the sum of their covalent radii plus 0.1 Å, and hollows of different stacking aren't told apart.", "search": "The learned potential PET-MAD began 18 scans and 40 guesses with the bonds half made, and refined the lowest, which it also tried at 24 other places. Another learned potential climbed from 32 copies of the lowest tops. DFT tried 3 of the lowest paths, and a lower one may exist. Moves between sites and conformers are taken to be faster than the step. One calculator jumped between all these structures, which is the likely cause of any warning on its trajectory's energy.", "known_errors": ["Against 15 barriers of small molecules on Ru, Rh, Ir and NiAl, derived from measurements (three are those of functionals that match molecular beams, one of them RPBE), the mean absolute error was 0.41 eV (46% of the mean size) in rev-vdW-DF2, 0.50 (55%) in r²SCAN+rVV10, 0.35 (39%) in optB88-vdW and 0.16 (18%) in RPBE. On average rev-vdW-DF2 put the 7 from the gas 0.56 eV (77%) too low, the 5 splittings on the surface 0.29 eV (31%) too low and the 3 recombinations 0.28 eV (22%) too high. In rev-vdW-DF2, 29 differences between them of over 0.2 eV (0.87 on average) were 58% off, and 86% had the right sign. So rev-vdW-DF2 missed our pass mark (0.2 eV and 25%, with differences under 50% off and 85% right in sign). RPBE met it. Trends between faces are barely tested. No measured case had a halogen, a precursor or a large ligand, or was on Mo or a silicide.", "In all 26 whole reactions that were checked against tabulated enthalpies (of metal halides, carbonyls and RuO₄), all four methods put the way from the gaseous precursor to the film too far uphill, by a mean 1.6 to 1.9 eV a molecule (47% to 57% of the mean size). Their spread doesn't show this error, and how it's shared among the steps is unknown.", "A random 162 steps were searched again on PET-MAD alone, about three times as hard and from another seed. In rev-vdW-DF2 its top was over 0.1 eV lower (about 14% of a typical barrier) in 24, and that much higher in 11. Only 10 of the lower ones were converged saddles that lead to the products, and those were at most 0.5 eV lower.", "As a test of the program alone, VASP made r²SCAN+rVV10 single points on the same structures for 1099 steps of smaller fragments without spin. Its barriers differed from our DFT code's by a mean 0.004 eV (0.6% of their mean size), and by at most 0.03."], "outcome": "The top is a saddle that was converged on DFT's forces, with a negative curvature along its mode. DFT relaxations from its two sides gave the structures before and after it. Those could stop at 0.05 eV/Å, so either may be a shelf and no true minimum.", "top_above_the_reactants_eV": {"rev-vdW-DF2": 1.24, "r²SCAN+rVV10": 1.41, "optB88-vdW": 1.19, "RPBE": 1.03, "range": "0.38 eV, 31% of their mean size (0.22 eV without RPBE)"}, "reaction_energy_eV": {"rev-vdW-DF2": 0.53, "r²SCAN+rVV10": 0.65, "optB88-vdW": 0.53, "RPBE": 0.44, "range": "0.21 eV, 39% of their mean size (0.12 eV without RPBE)", "signs": "agree"}, "rates": {"about": "By transition-state theory, at kT/h over the highest in free energy of the top and the two sides, with no tunnelling, diffusion or count of equivalent paths. Where two fragments meet, a constant is per site, and is to be multiplied by both coverages. The adsorbate's atoms vibrate harmonically on a rigid slab, with imaginary modes and those under 50 cm⁻¹ raised to that, which understates the entropy of what is loosely bound.", "°C": [200, 300, 400], "forward": {"rev-vdW-DF2_zero_point_change_to_the_top_eV": -0.03, "rev-vdW-DF2_prefactor_over_the_top_at_300_°C_per_s": "2.8e+12", "log10_rate_constant_per_s": {"rev-vdW-DF2": [-0.6, 1.7, 3.3], "r²SCAN+rVV10": [-2.4, 0.2, 2.1], "optB88-vdW": [0.0, 2.2, 3.7], "RPBE": [1.8, 3.6, 5.0], "range": [4.2, 3.4, 2.9], "range_without_RPBE": [2.4, 2.0, 1.6]}}, "backward": {"rev-vdW-DF2_zero_point_change_to_the_top_eV": -0.01, "rev-vdW-DF2_prefactor_over_the_top_at_300_°C_per_s": "1.7e+12", "log10_rate_constant_per_s": {"rev-vdW-DF2": [4.8, 6.1, 7.0], "r²SCAN+rVV10": [4.3, 5.7, 6.7], "optB88-vdW": [5.3, 6.5, 7.4], "RPBE": [6.2, 7.2, 8.0], "range": [1.9, 1.5, 1.3], "range_without_RPBE": [1.0, 0.8, 0.7]}}}, "in_rev-vdW-DF2": {"apart": {"Ir(PF3)2*": "Ir to 4 Ir and 2 Si", "Ir(PF3)*": "Ir to 4 Ir and 2 Si", "PF3*": "P to 1 Ir"}, "along_the_path": {"before": {"eV_against_the_top_on_the_structures_mesh": -1.09, "parting_Ir1–P7_Å": 2.18, "bonded": "Ir to 2 Ir and 2 Si"}, "top": {"eV_against_the_top_on_the_structures_mesh": 0.0, "parting_Ir1–P7_Å": 2.37, "bonded": "Ir to 1 Ir and 2 Si; P to 1 Ir"}, "after": {"eV_against_the_top_on_the_structures_mesh": -0.27, "parting_Ir1–P7_Å": 3.43, "bonded": "Ir to 1 Ir and 2 Si; P to 1 Ir"}}, "at_the_top": {"bonds_to_the_slab_Å": {"Ir1–Si(s)": [2.28, 2.59], "Ir1–Ir(s)": [2.62], "P7–Ir(s)": [2.62]}, "own_bonds_Å": {"Ir1–P3": 2.18, "F2–P3": 1.58, "P3–F4": 1.57, "P3–F5": 1.58, "Ir1–P7": 2.37, "F6–P7": 1.62, "P7–F8": 1.61, "P7–F9": 1.59}, "bader_charge_e": -0.65, "bader_charges_e": {"Ir1": -0.63, "F2": -0.8, "P3": 2.47, "F4": -0.79, "F5": -0.79, "F6": -0.8, "P7": 2.29, "F8": -0.79, "F9": -0.8}, "work_function_eV": {"clean": 4.95, "with_it": 5.38}, "d_band_centre_of_the_bonded_atoms_when_clean_eV": -2.11, "largest_move_of_a_slab_atom_Å": 0.37, "wavenumbers_cm-1": "57i 19 30 37 45 64 92 106 127 175 190 199 217 227 256 323 359 360 380 482 505 691 731 800 829 836 852", "structure_Å": "Ir1 0.00 0.00 1.37; F2 1.34 -2.17 3.33; P3 0.40 -0.90 3.32; F4 1.08 -0.12 4.50; F5 -0.81 -1.51 4.14; F6 -0.19 3.84 2.08; P7 0.08 2.25 2.11; F8 -1.08 2.10 3.23; F9 1.35 2.36 3.05; Ir(s) -0.68 -0.09 -1.16; Si(s) -0.88 -2.13 0.18; Si(s) 1.95 0.19 0.21; Ir(s) 0.89 2.39 -0.37"}}, "run_times": ["a search for a fragment's poses with the learned potential PET-MAD (105 atoms): 1,025 s on 16 vCPUs (Intel Xeon).", "a search for a step's saddles with the learned potential PET-MAD (105 atoms): 1,992 s on 16 vCPUs (AMD EPYC).", "rev-vdW-DF2 search for a saddle and its ends in our DFT code, with the learned potential PET-MAD choosing the steps, 2 runs (105 atoms): 2,275 to 3,364 s each on 16 vCPUs (Intel Xeon).", "rev-vdW-DF2 relaxation of a slab in our DFT code (96 atoms): 55 s on 16 vCPUs (AMD EPYC).", "rev-vdW-DF2 single point on a slab in our DFT code, with a search for lower electronic states, 3 runs (96 to 105 atoms): 29 to 961 s each on 16 vCPUs (AMD EPYC, Intel Xeon).", "r²SCAN+rVV10 single point on a slab in our DFT code, with a search for lower electronic states, 2 runs (96 to 105 atoms): 116 to 142 s each on 16 vCPUs (AMD EPYC).", "optB88-vdW single point on a slab in our DFT code, with a search for lower electronic states, 2 runs (96 to 105 atoms): 31 to 73 s each on 16 vCPUs (AMD EPYC, Intel Xeon).", "RPBE single point on a slab in our DFT code, with a search for lower electronic states, 2 runs (96 to 105 atoms): 21 to 39 s each on 16 vCPUs (AMD EPYC, Intel Xeon).", "searches for saddles and their ends with a learned potential, and not DFT (105 atoms): 10 s on one shared H100.", "rev-vdW-DF2 force constants of an adsorbate by finite differences in our DFT code, 2 runs (105 atoms): 1,031 to 1,127 s each on 16 vCPUs (Intel Xeon)."]}